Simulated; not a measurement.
{"property": "how strain changes a hop's barrier", "host": "fcc Rh", "formula": "Rh", "defect": "Ge on a site of Rh paired with a vacancy of Rh", "symbol": "Ge_Rh–v_Rh", "method": "Plane-wave PAW DFT, in a supercell of 108 sites with 4×4×4 k-points, Methfessel–Paxton smearing of 0.2 eV and the defect's own symmetry, at 0 K and without vibrations, dispersion or spin–orbit coupling. The starts are the lowest form and the highest saddle of the lowest path for long-range travel that a search with elastic bands had found in r²SCAN, without strain and with an older build. That path keeps the vacancy within 3.9 Å of the guest. PBEsol relaxed the atoms to 0.005 eV/Å without strain, and to 0.01 at each strain of the series. The saddle, to twice those forces, came from a minimum-mode search on 2×2×2 k-points that tested its curvature and order once but not its ends, and was mostly followed by relaxations across that mode and our own Newton steps along it. r²SCAN and RPBE each moved the atoms again, without strain. Each method has its own lattice and elastic constants, and its cutoff's middle is 390 eV in PBEsol, 450 eV in r²SCAN and 390 eV in RPBE. Each relaxed cell was searched for lower electronic states of that symmetry. A strained one starts from the unstrained structure and magnetic order, so another form may come lower under strain. Dipoles come from the stress less the perfect supercell's, averaged over the defect's own symmetry.", "known_error": "This kind missed its check against measurements. The main methods missed five measured migration volumes, all small and four of them in metals, by 93% of their mean size on average, and one in its sign. PBEsol came within 15% on average of ten activation volumes of diffusion in Cu, Ag, Au and Al, but those are mostly the vacancy's formation. Five interstitials' anisotropies at rest in bcc metals came within 4% on average, though four were measured only as one range. No compound or saddle's anisotropy was checked. The k-mesh suits the barrier and the migration volume, in which its error mostly cancels, but is coarse for each state's own relaxation volume and dipole. ", "definitions": "Strain and stress are positive in tension. The conventional cell's a lies along x and its b in the plane of x and y, and tensors are listed as xx, yy, zz, yz, xz and xy. The elastic dipole is minus the formation energy's slope in the strain, with the atoms' chemical potentials fixed. The relaxation volume is that energy's slope in the pressure, where 1 Å³ is 6.24 meV/GPa. It's the crystal's change of volume at a fixed number of sites. An atom's listed neighbours are only its nearest, and may leave out bonds that are over about a tenth longer. So these volumes and the series leave out the new site that a vacancy's atom may take elsewhere, which its formation volume and enthalpy would include. The barrier is the saddle's energy over the lowest form's, which needn't lie beside it, and leaves out the defect's formation. The migration dipole is the saddle's less the mean over the lowest form's orientations, and a positive migration volume means that pressure raises the barrier. Under biaxial strain the crystal is a film on the named plane with a free face, and under uniaxial stress a bar along the named direction with free sides, both by linear elasticity. Slopes are for the printed orientation under each equivalent plane or direction. The series takes at each sign the one that lowers the energy most, as if the defect could turn, and does so for the form and the saddle separately, so it gives the easiest copy of this hop, which needn't be enough for long-range travel. The barrier's slopes hold only while a strain splits the lowest form's orientations by less than kT.", "notes": [], "host_crystal": {"space_group": "Fm-3m", "a_b_c_Å": {"PBEsol": [3.78, 3.78, 3.78], "r²SCAN": [3.8, 3.8, 3.8], "RPBE": [3.853, 3.853, 3.853]}, "volume_per_atom_Å3": {"PBEsol": 13.5, "r²SCAN": 13.72, "RPBE": 14.3}, "bulk_modulus_GPa": {"PBEsol": 296, "r²SCAN": 282, "RPBE": 239}, "elastic_constants_in_PBEsol_GPa": {"C11": 473, "C12": 208, "C44": 214}}, "lowest_form": {"structure_in_PBEsol": {"point_group_within_0.04_Å": "mm2", "in_words": "One Ge has 11 Rh at 2.60 to 2.78 Å, and lies on a site of Rh, which in the perfect crystal has 12 neighbours at a mean 2.67 Å. A site of Rh, which in the perfect crystal has 12 neighbours at a mean 2.67 Å, is empty, with 1 Ge at 2.55 Å and 11 Rh at 2.64 Å from its middle.", "nearest_atoms_Å": ["Ge -0.90 -0.90 0.00", "Rh 0.90 -0.96 1.87", "Rh -0.96 0.90 1.87", "Rh 0.90 -0.96 -1.87", "Rh -0.96 0.90 -1.87", "Rh -0.96 2.77 0.00", "Rh 0.91 2.77 1.86", "Rh 2.77 -0.96 0.00", "Rh 2.77 0.91 1.86", "Rh 0.91 2.77 -1.86", "Rh 2.77 0.91 -1.86", "Rh 2.77 2.77 0.00", "Rh -2.87 0.91 0.00", "Rh 0.91 -2.87 0.00", "Rh -2.88 -0.99 1.89", "Rh -0.99 -2.88 1.89", "Rh -2.88 -0.99 -1.89", "Rh -0.99 -2.88 -1.89", "Rh -2.87 -2.87 0.00"]}, "Bader_charges_and_volumes_in_PBEsol": "Ge +0.50 e and 12.7 Å³", "elastic_dipole_eV": {"PBEsol": [-7.7, -7.7, -8.2, 0.0, 0.0, -0.2], "r²SCAN": [-7.8, -7.8, -8.4, 0.0, 0.0, -0.2], "RPBE": [-6.3, -6.3, -6.8, 0.0, 0.0, -0.1]}, "relaxation_volume_Å3": {"PBEsol": -4.3, "r²SCAN": -4.5, "RPBE": -4.4}}, "saddle": {"structure_in_PBEsol": {"point_group_within_0.04_Å": "m", "in_words": "One Ge has 8 Rh at 2.35 to 2.66 Å, and lies 0.26 Å from a site of Rh, which in the perfect crystal has 12 neighbours at a mean 2.67 Å. One Rh lies between the sites, with 1 Ge at 2.35 Å and 3 Rh at 2.45 to 2.59 Å. A site of Rh, which in the perfect crystal has 12 neighbours at a mean 2.67 Å, is empty, with 10 Rh at 2.60 to 2.79 Å and 1 Ge at 2.90 Å from its middle. A second has the same distances.", "nearest_atoms_Å": ["Ge -1.56 -0.74 -0.74", "Rh 0.42 0.16 0.16", "Rh -1.43 1.30 1.30", "Rh 2.58 -0.69 -0.69", "Rh -3.24 -2.58 -0.66", "Rh -3.24 -0.66 -2.58", "Rh -1.31 -2.55 -2.55", "Rh 2.52 1.24 1.24", "Rh -3.22 1.25 -0.66", "Rh -3.22 -0.66 1.25", "Rh 0.57 3.06 1.20", "Rh 0.57 1.20 3.06", "Rh 0.59 -2.49 -0.63", "Rh 0.59 -0.63 -2.49", "Rh -1.28 -2.50 1.23", "Rh -1.28 1.23 -2.50", "Rh 0.57 -2.52 3.10", "Rh 0.57 3.10 -2.52", "Rh -1.30 3.11 -0.66", "Rh -1.30 -0.66 3.11"]}, "Bader_charges_and_volumes_in_PBEsol": "Ge +0.54 e and 11.3 Å³; Rh -0.05 e and 16.6 Å³", "elastic_dipole_eV": {"PBEsol": [3.0, -6.9, -6.9, 1.1, -1.7, -1.7], "r²SCAN": [2.5, -6.5, -6.5, 0.9, -1.6, -1.6], "RPBE": [3.1, -5.3, -5.3, 0.9, -1.5, -1.5]}, "relaxation_volume_Å3": {"PBEsol": -1.9, "r²SCAN": -2.0, "RPBE": -1.6}}, "hop": {"largest_moves_between_its_ends": "Rh by (0.0, 1.9, -1.9) Å", "barrier_eV": {"PBEsol": 1.63, "r²SCAN": 1.48, "RPBE": 1.38}, "migration_dipole_eV": {"PBEsol": [10.9, 1.0, 1.0, 1.1, -1.7, -1.7], "r²SCAN": [10.5, 1.5, 1.5, 0.9, -1.6, -1.6], "RPBE": [9.6, 1.2, 1.2, 0.9, -1.5, -1.5]}, "migration_volume_Å3": {"PBEsol": 2.3, "r²SCAN": 2.6, "RPBE": 2.7}, "slopes_of_the_barrier": {"meV_per_%_of_biaxial_strain": {"(1 1 1)": {"PBEsol": -87, "r²SCAN": -89, "RPBE": -80}, "(1 -1 -1)": {"PBEsol": -18, "r²SCAN": -24, "RPBE": -21}, "(1 1 -1), (1 -1 1)": {"PBEsol": -74, "r²SCAN": -75, "RPBE": -70}}, "meV_per_%_of_strain_under_uniaxial_stress": {"[1 0 0]": {"PBEsol": -103, "r²SCAN": -96, "RPBE": -89}, "[0 1 0], [0 0 1]": {"PBEsol": 27, "r²SCAN": 22, "RPBE": 20}}}, "classical_rates_with_an_assumed_prefactor_of_1e13_per_s": {"at_400_°C": {"log10_of_hops_per_s": {"PBEsol": 0.8, "r²SCAN": 1.9, "RPBE": 2.7}, "factor_at_1_GPa_of_pressure": {"PBEsol": 0.78, "r²SCAN": 0.76, "RPBE": 0.75}, "range_of_the_methods_in_decades": 1.9}}}, "agreement_of_the_methods": "Each of the defect's volumes and slopes has 3 methods. Of the 8 that aren't close to zero, they agree on every sign, and their range is a median 14% of the largest size.", "series_in_PBEsol": {"hydrostatic_pressure": {"volume_change_%": [-1.5, 0.0, 1.5], "pressure_GPa": [4.63, 0.0, -4.26], "lowest_form": {"mean_distance_from_Ge_to_its_11_nearest_Rh_Å": [2.66, 2.676, 2.691], "mean_distance_from_an_empty_site_of_Rh_to_its_neighbours_Å": [2.616, 2.633, 2.65]}, "saddle": {"mean_distance_from_Ge_to_its_6_nearest_Rh_Å": [2.509, 2.519, 2.528], "mean_distance_from_an_empty_site_of_Rh_to_its_neighbours_less_any_that_has_left_its_site_Å": [2.675, 2.691, 2.708]}, "barrier_eV": [1.697, 1.632, 1.568]}, "biaxial_strain_on_(1 1 1)_unless_another_is_named": {"strain_%": [-2.0, -1.0, 0.0, 1.0, 2.0], "stress_GPa": [-14.8, -6.96, 0.0, 6.14, 11.53], "volume_change_per_unit_strain": 1.47, "lowest_form": {"plane": ["(1 -1 -1)", "(1 -1 -1)", null, "(1 1 1)", "(1 1 1)"], "mean_distance_from_Ge_to_its_11_nearest_Rh_Å": [2.648, 2.662, 2.676, 2.693, 2.712], "mean_distance_from_an_empty_site_of_Rh_to_its_neighbours_Å": [2.6, 2.616, 2.633, 2.65, 2.667]}, "saddle": {"plane": ["(1 -1 -1)", "(1 -1 -1)", null, "(1 1 1)", "(1 1 1)"], "mean_distance_from_Ge_to_its_6_nearest_Rh_Å": [2.498, 2.508, 2.519, 2.526, 2.533], "mean_distance_from_an_empty_site_of_Rh_to_its_neighbours_less_any_that_has_left_its_site_Å": [2.663, 2.677, 2.691, 2.706, 2.722]}, "barrier_eV": [1.649, 1.646, 1.632, 1.542, 1.444]}, "uniaxial_stress_along_[1 0 0]_unless_another_is_named": {"strain_%": [-1.0, 0.0, 1.0], "stress_GPa": [-3.49, 0.0, 3.43], "volume_change_per_unit_strain": 0.39, "lowest_form": {"direction": ["[0 0 1]", null, "[1 0 0]"], "mean_distance_from_Ge_to_its_11_nearest_Rh_Å": [2.668, 2.676, 2.678], "mean_distance_from_an_empty_site_of_Rh_to_its_neighbours_Å": [2.628, 2.633, 2.637]}, "saddle": {"direction": ["[0 1 0]", null, "[1 0 0]"], "mean_distance_from_Ge_to_its_6_nearest_Rh_Å": [2.52, 2.519, 2.529], "mean_distance_from_an_empty_site_of_Rh_to_its_neighbours_less_any_that_has_left_its_site_Å": [2.686, 2.691, 2.695]}, "barrier_eV": [1.607, 1.632, 1.531]}}, "run_times": ["PBEsol relaxation and search for lower states of the perfect supercell, in the DFT code (108 atoms): 56 s on 32 vCPUs (AMD EPYC).", "PBEsol relaxation and search for lower states, in the DFT code (107 atoms): 281 s on 32 vCPUs (AMD EPYC).", "PBEsol relaxations and searches for lower states under strain of the perfect supercell, in the DFT code, 6 runs (108 atoms): 118 to 421 s each on 32 vCPUs (AMD EPYC).", "PBEsol relaxations and searches for lower states under strain, in the DFT code, 3 runs (107 atoms): 557 to 1,973 s each on 32 vCPUs (AMD EPYC).", "PBEsol saddle search, in the DFT code (107 atoms): 480 s on 32 vCPUs (AMD EPYC).", "PBEsol saddle search and search for lower states, in the DFT code (107 atoms): 490 s on 32 vCPUs (AMD EPYC).", "PBEsol saddle searches and searches for lower states under strain, in the DFT code, 3 runs (107 atoms): 1,063 to 2,329 s each on 32 vCPUs (AMD EPYC, Intel Xeon).", "r²SCAN relaxation and search for lower states of the perfect supercell, in the DFT code (108 atoms): 114 s on 32 vCPUs (AMD EPYC).", "r²SCAN relaxation and search for lower states, in the DFT code (107 atoms): 701 s on 32 vCPUs (Intel Xeon).", "r²SCAN saddle search and search for lower states, in the DFT code (107 atoms): 1,032 s on 32 vCPUs (AMD EPYC).", "RPBE relaxation and search for lower states of the perfect supercell, in the DFT code (108 atoms): 70 s on 32 vCPUs (AMD EPYC).", "RPBE relaxation and search for lower states, in the DFT code (107 atoms): 306 s on 32 vCPUs (AMD EPYC).", "RPBE saddle search and search for lower states, in the DFT code (107 atoms): 555 s on 32 vCPUs (AMD EPYC)."]}